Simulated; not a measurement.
{"series": "B in place of Al at the dislocations of AlAs", "what_changes": "the dislocation", "about": "These values are gathered from the members' own records, and the series may have further members that aren't given here. A pair of members is compared in the methods that have both. The methods disagree on it if two put it in opposite orders, each by more than any stated margin, and it's otherwise too close to tell if one is within that margin. Signs are counted likewise. A percentage is null where the mean size is within the margin. Agreement between methods doesn't show that they're right.", "quantities": [{"quantity": "the binding energy at the best place found, with the Fermi level at mid-gap unless a note says otherwise, in eV (positive for attraction)", "methods_and_checks": ["Plane-wave PAW DFT, on periodic arrays of dislocations 1 to 4 nm apart. r²SCAN relaxed the structures, and the other methods are single points. This kind of calculation missed its small check against measurements. In Si, r²SCAN binds neutral O 44% and neutral B 90% more strongly than measured, and neutral Au 53% more weakly, though measurements average over sites. A weaker check of sites, mostly against images of nitride alloys, passed with 9 of 10: in eight cases in GaN, AlN and diamond (four from one experiment) r²SCAN puts the solute on the observed side of the core, as its size alone would, and in GaN it picks the dislocation that gathers more Al, but not the one that gathers more Mg. Binding energies in other hosts, and the charge levels, are unchecked."], "members": [{"member": "90° Shockley partial (Al core; double period)", "r²SCAN": 0.64, "HSE06": 0.59, "dielectric-dependent r²SCAN hybrid": 0.65}, {"member": "90° Shockley partial (As core; double period)", "r²SCAN": 0.46, "HSE06": 0.47, "dielectric-dependent r²SCAN hybrid": 0.48}, {"member": "30° Shockley partial (Al core)", "r²SCAN": 0.74, "HSE06": 0.69, "dielectric-dependent r²SCAN hybrid": 0.75}, {"member": "30° Shockley partial (As core)", "r²SCAN": 0.31, "HSE06": 0.32, "dielectric-dependent r²SCAN hybrid": 0.32}, {"member": "perfect 60° dislocation (Al core)", "r²SCAN": 1.04, "HSE06": 0.91, "dielectric-dependent r²SCAN hybrid": 1.07}, {"member": "perfect 60° dislocation (As core)", "r²SCAN": 0.62, "HSE06": 0.61, "dielectric-dependent r²SCAN hybrid": 0.64}], "agreement": {"margin": 0.03, "all methods": {"on_each_member's_sign": {"agree": 6, "disagree": 0}, "on_each_pair's_order": {"agree": 14, "disagree": 0, "too_close_to_tell": 1}}, "HSE06 against r²SCAN": {"on_each_member's_sign": {"agree": 6, "disagree": 0}, "on_each_pair's_order": {"agree": 14, "disagree": 0, "too_close_to_tell": 1}, "mean_difference": -0.0367, "mean_absolute_difference_as_percent_of_the_mean_size": 6.8, "mean_absolute_difference_in_changes_between_members_as_percent_of_their_mean_size": 20.4}, "dielectric-dependent r²SCAN hybrid against r²SCAN": {"on_each_member's_sign": {"agree": 6, "disagree": 0}, "on_each_pair's_order": {"agree": 14, "disagree": 0, "too_close_to_tell": 1}, "mean_difference": 0.0167, "mean_absolute_difference_as_percent_of_the_mean_size": 2.6, "mean_absolute_difference_in_changes_between_members_as_percent_of_their_mean_size": 3.1}}}]}